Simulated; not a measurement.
{"formula": "Hf2PdSb3", "space_group": "P-4m2", "property": "surface energy and work function", "of": {"face": "(1 0 1)", "terminations": ["half a plane of Sb, with Sb at 0.92 Å and Pd at 1.36 Å beneath it as cut", "half a plane of Sb, with Sb at 0.43 Å and Hf at 1.28 Å beneath it as cut"]}, "method": {"name": "r²SCAN on a slab", "program": "dft", "known_error": "In our r²SCAN tests, work functions were 0.2 eV too low on average and up to 0.7 (37 faces of 16 crystals), and five elements' mean surface energies within 21% of measurement; compounds' are untested."}, "notes": ["The surface stress is rough: in our test on one face of a metal, it went from 0.8 to 1.9 N/m with the mesh and the thickness.", "The cut leaves half of one plane on each side, and a face that ends in a whole plane can have very different values.", "The cut breaks 14.8 Hf–Sb (2.96 to 3.07 Å), 5.4 Pd–Sb (2.78 Å) and 2.7 Hf–Pd (2.99 Å) bonds per nm², for the two new faces together.", "The slab's two sides differ, so its energy and stress are their means, and any pair of numbers is in the order of the terminations.", "The slab is bare and stoichiometric. A learned potential (PET-OMat) chose its cut and starting positions, from which r²SCAN relaxed it, with its middle held. A reconstruction may have been missed, and no other thickness was tried.", "The values leave out spin–orbit coupling."], "caution": "Some of these results are doubtful; see the notes after them.", "structure": {"cell": {"a": 3.934, "c": 8.568}, "sites": [["Hf", "2g", 0, 0.5, 0.2622], ["Pd", "1a", 0, 0, 0], ["Sb", "1b", 0.5, 0.5, 0], ["Sb", "2g", 0, 0.5, 0.6209]], "relaxed_in": "r²SCAN", "starting_structure": "a calculated one from the Materials Project", "slab": {"atoms": 48, "thickness_A": 14.3, "surface_cell": {"a": 7.87, "b": 9.43, "gamma": 90.0}}}, "values": {"mean_surface_energy_J_per_m2": 1.15, "work_function_eV": [4.72, 4.72], "mean_tensile_surface_stress_averaged_over_directions_N_per_m": 1.4, "outer_atoms_move_out_from_slab_middle_A": [{"Sb": -0.09}, {"Sb": -0.06}]}, "ground_state": {"method": "r²SCAN", "program": "dft", "energy_above_hull_meV_per_atom": 91, "magnetic_order": "none"}, "notes_on_the_results": {"notes": ["Relaxing forms new Pd–Sb bonds of 2.69 Å in place of severed ones.", "It moves Sb atoms by up to 1.1 Å, so the values are of a face that has rearranged, and may no longer end as it was cut.", "Another cut of this face gives 1.13 J/m², as the mean of its two sides."]}, "run_times": {"this_property": ["The learned potential PET-OMat, first guess at the structure, which DFT may not use (6 atoms): 11 s on 4 vCPUs (AMD EPYC).", "The learned potential PET-OMat, screening and relaxations of candidate slabs, 3 runs (at most 112 atoms): from 48 s (1 face) to 2.9 min (12 faces) on 16 vCPUs, summing to 4.5 min.", "r²SCAN relaxation in a fixed cell, 5 runs (cell with vacuum): from 71 s (24 atoms, 50 k-points, 6 steps) to 5.1 min (48 atoms, 20 k-points, 9 steps) on 16 vCPUs (AMD EPYC), summing to 13 min.", "r²SCAN single point, 6 runs: from 37 s (12 atoms, 952 k-points) to 2.8 min (48 atoms, 56 k-points, cell with vacuum) on 16 vCPUs (AMD EPYC), summing to 9.5 min.", "r²SCAN single point (6 atoms, 1,666 k-points): 65 s on 4 vCPUs (AMD EPYC).", "r²SCAN single point, 3 runs: from 79 s (6 atoms, 1,596 k-points) to 5.3 min (12 atoms, 784 k-points) on 4 vCPUs (AMD EPYC), summing to 8.0 min.", "Together these used 7.7 vCPU-hours.", "These runs were for 5 cuts of its faces together."]}}